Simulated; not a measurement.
{"material": "amorphous Ge₅₀Se₃₀Te₂₀", "family": "selector and phase-change alloys", "design": {"base": "Ge", "second": "Te", "second_percent": 20, "third": "Se", "third_percent": 30, "fourth": null, "fourth_percent": 0}, "nominal_atomic_percent": {"Ge": 50.0, "Se": 30.0, "Te": 20.0}, "method": "A learned potential (a NEP) cooled 6 melts of about 100 atoms (starting temperature 1200 K) at 0.7 K/ps, under 0.3 GPa, and another, PET-MAD, annealed them. r²SCAN+rVV10 then relaxed each glass's atoms and volume at 0 K. The melts were cooled under a load, which was chosen to bring six trial glasses near their measured densities. So fast a quench leaves more disorder than a real glass has, and the composition may really crystallise or unmix. VASP then calculated the cells in r²SCAN+rVV10 at one k-point, without spin. A cell counts as relaxed if no force is over 0.15 eV/Å. A learned potential proposes how the ions follow a strain or a field, and directions in which it slides are pinned. That can leave one cell's modulus a fifth too high. The moduli are Voigt's averages, an upper bound. Neighbours are counted within 0.4 Å of the sum of their covalent radii but not across four-membered rings, and their means are over the atoms. The mean bond length averages each kind of bond's median. The formation energy is from the elements' crystals and molecules, whose runs had their own cutoff and k-meshes, with no correction. The electrons' responses are plain r²SCAN's. The spectrum is of independent electrons on a finer mesh, with the empty bands raised by HSE06's shift. Tauc's line is fitted where α is 100,000 to 400,000 per cm. The index is at 1550 nm, from that spectrum alone. The index leaves out the defects' absorption, below the Tauc gap or under 0.25 eV in r²SCAN. A nearly gapless cell's index can be a fifth from the others'.", "check_against_measurements": {"summary": "Against measurements on chalcogenide films and glasses, this method's mean error, and its root-mean-square error in a change, were: density 3% low and 4% (32 cases, and 1 with no value); Young's modulus 14% low and 20% (32 cases); index 7% high and 11% (18 cases); dielectric constant κ 4% high and 24% (8 cases, and 2 with no value); Tauc gap 22% low and 29% (27 cases). Over amorphous materials of all sorts, they were 1% high and 2% for 50 bond lengths, and 1% high and 13% for 53 coordination numbers. Between like materials the Tauc gap did no better than predicting no change. There were too few cases to judge dielectric constant κ. No formation energy or thermal conductivity was compared.", "properties": {"density": {"bar": "met", "least_change_taken_as_resolved": "10%"}, "Young's modulus": {"bar": "missed, with an error in a change of 20%, against a bar of 13% and 44% for predicting no change", "least_change_taken_as_resolved": "22%"}, "refractive index": {"bar": "missed, with an error in a change of 11%, against a bar of 3.5% and 22% for predicting no change", "least_change_taken_as_resolved": "13%"}, "mean bond length": {"bar": "missed, with an error in a change of 2.7% among films, against a bar of 2% and 22% for predicting no change", "least_change_taken_as_resolved": "4%"}, "mean coordination number": {"bar": "missed, with an error in a change of 13% (15% among films), against a bar of 10% and 69% for predicting no change", "least_change_taken_as_resolved": "17%"}}, "failed": {"Tauc gap, between like materials": "an error in a change of 29%, against a bar of 9% and 24% for predicting no change"}}, "remarks": ["Tauc's line is fitted to the cells' mean r²SCAN spectrum of independent electrons, raised by that much, where α is 100,000 to 400,000 cm⁻¹."], "caution": "Some of these results are doubtful; see the notes after them.", "density_g_per_cm3": {"mean": 5.037, "standard_error": 0.036, "cells": 6}, "youngs_modulus_gpa": {"mean": 28.986, "standard_error": 1.188, "cells": 6}, "refractive_index": {"mean": 4.083, "standard_error": 0.07, "cells": 4}, "static_dielectric_constant": {"mean": 25.569, "standard_error": 1.95, "cells": 3}, "tauc_gap_ev": {"mean": 0.646, "standard_error": 0.015, "cells": 4}, "mean_coordination": {"mean": 2.993, "standard_error": 0.004, "cells": 6}, "mean_bond_length_angstrom": {"mean": 2.559, "standard_error": 0.009, "cells": 6}, "formation_energy_ev_per_atom": {"mean": -0.042, "standard_error": 0.004, "cells": 6}, "reuss_lower_bound_on_youngs_modulus_gpa": 26.752, "neighbours": {"Ge": {"Ge": {"number": 1.133, "median_distance_angstrom": 2.53}, "Se": {"number": 1.433, "median_distance_angstrom": 2.472}, "Te": {"number": 0.993, "median_distance_angstrom": 2.702}}, "Se": {"Ge": {"number": 2.389, "median_distance_angstrom": 2.472}}, "Te": {"Ge": {"number": 2.483, "median_distance_angstrom": 2.702}}}, "spectrum": {"note": "Near and below the gap it includes the defect states that so fast a quench leaves.", "photon_energy_ev": [0.1, 0.6, 1.1, 1.6, 2.1, 2.6, 3.1, 3.6], "epsilon_2": [0.0, 1.541, 4.403, 8.024, 10.623, 12.413, 13.376, 14.077]}, "notes_on_the_results": {"remarks": ["Cell 1 gave no response to a field. The electrons didn't reach self-consistency.", "Cell 3's response to a field is kept, but is doubtful. Its gap in r²SCAN is under 0.25 eV on the spectrum's finer mesh, and defect levels often inflate such a cell's ε∞, which here is 15.1.", "Where a cell's gap on that mesh is over 0.25 eV, ε∞ is 13.8, 12.9.", "HSE06's highest filled and lowest empty levels at Γ, which may be a defect's, lie 0.59, 0.67, 0.63, 0.91 eV apart in the cells. It puts the six levels on each side of the gap 0.31 eV further apart, on average, than r²SCAN does.", "The cells' own indices are 4.277, 4.038, 4.089, 3.947, and those cells' mean density is 5.079 g/cm³.", "These cells' mean spectrum absorbs at the index's wavelength (α is about 30,000 cm⁻¹), so that figure is the real part."]}, "run_times": ["melt and quench on a learned NEP in LAMMPS, and an anneal on PET-MAD-S 1.6, 6 runs (100 atoms): 834 to 2,490 s each on 4 vCPUs (AMD EPYC, Intel Xeon).", "r²SCAN+rVV10 relaxation in VASP, 6 runs (100 atoms): 626 to 1,611 s each on 16 vCPUs (AMD EPYC, Intel Xeon).", "r²SCAN response to a field in VASP, with no result: 5,858 s on 16 vCPUs (AMD EPYC).", "r²SCAN+rVV10 elastic constants in VASP, 6 runs (100 atoms): 623 to 1,196 s each on 16 vCPUs (AMD EPYC, Intel Xeon).", "HSE06 levels in VASP, 4 runs (100 atoms): 124 to 260 s each on 16 vCPUs (AMD EPYC, Intel Xeon).", "r²SCAN optical spectrum in VASP, 4 runs (100 atoms): 311 to 820 s each on 16 vCPUs (AMD EPYC, Intel Xeon).", "r²SCAN response to a field in VASP, 3 runs (100 atoms): 1,450 to 3,812 s each on 16 vCPUs (AMD EPYC, Intel Xeon).", "r²SCAN+rVV10 force constants in VASP, 3 runs (100 atoms): 392 to 765 s each on 16 vCPUs (AMD EPYC, Intel Xeon)."]}